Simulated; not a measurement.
{"formula": "CsAgHfTe3", "space_group": "P2_1/m", "property": "point defect", "of": {"defect": "Co on Hf's site"}, "method": {"name": "HSE06 supercell at one k-point, with the atoms held where r²SCAN+rVV10 left them after a search in PBEsol, and corrected for its size", "program": "VASP 6.6.1, with our DFT code for the band gap and the permittivities, and pydefect 0.10.1 for the correction", "known_error": "Twelve levels of V to Ni in five semiconductors, none an oxide or halide, lay 0.2 eV too near the valence band on average and up to 0.75; it binds localised holes less deeply than our study in r²SCAN, by up to 2 eV in the widest gaps."}, "notes": ["Where Co has a partly filled d or f shell, its levels are less sure, since its structures and spins come from semilocal functionals, and a hybrid too can misplace such a shell.", "Only the nearest neighbours are listed, so longer bonds may be left out.", "The remaining notes are on the crystal's structure and ground state.", "r²SCAN+rVV10 puts Cu's and Ag's filled d levels too high, so such a compound's gap is typically 0.6 to 1.1 eV too narrow, and can close.", "With spin–orbit coupling a gap in r²SCAN+rVV10 is usually too narrow, so it needn't be nearer the real one than the gap without."], "caution": "Some of these results are doubtful; see the notes after them.", "values": {"host_band_gap_eV": 0.77}, "structure": {"cell": {"a": 9.495, "b": 4.231, "c": 10.968, "beta": 113.51}, "sites": [["Cs", "2e", 0.2496, 0.25, 0.2774], ["Ag", "2e", 0.0723, 0.25, 0.6004], ["Hf", "2e", 0.6935, 0.25, 0.1632], ["Te", "2e", 0.1119, 0.25, 0.8663], ["Te", "2e", 0.5338, 0.25, 0.8705], ["Te", "2e", 0.7472, 0.25, 0.4348]], "relaxed_in": "r²SCAN+rVV10", "starting_structure": "a calculated one, made by putting other elements into a structure from the Materials Project or the Crystallography Open Database and relaxing it with the learned potential PET-OMat"}, "ground_state": {"method": "r²SCAN+rVV10", "program": "our DFT code", "energy_above_hull_meV_per_atom": 0, "magnetic_order": "none"}, "notes_on_the_results": {"notes": ["Charges from +3 to −3 were calculated, in a supercell of 48 atoms whose images lie 11.3 Å apart. There, at one mean-value k-point, away from Γ, VASP relaxed 38 defect structures with PBEsol, and then, with r²SCAN+rVV10, the best at each charge that the defect held. A relaxation stops, often at its first step in the second functional, once it is predicted to gain under 4 meV more in the first or 8 meV in the second, and that gain is counted. One that runs out of steps may have up to 50 meV left. The size correction (after Kumagai and Oba) uses a static permittivity of 8 to 24 by axis, from our DFT code's perturbation theory with r²SCAN. That functional gives this crystal a direct gap of only 0.49 eV, so the permittivity is a rough one, from a coarse k-mesh that avoids the points of high symmetry.", "VASP then ran HSE06 on six of the defect's structures and on the perfect cell, with the atoms held. Those are the states that were stable in r²SCAN or might become so, with any other spin that lay lowest in PBEsol but that neither of the two could hold, and the hybrid hasn't tested any other charge. The valence-band top is the perfect cell's highest level, moved by r²SCAN's step from its k-point to the true top, and the gap of 0.8 eV is HSE06's by our DFT code. These values leave out spin–orbit coupling, which narrows the ground state's gap by 0.13 eV.", "As the Fermi level rises through the gap, the defect's charge seems to go from 0 to −1, then −2. (0/−1) isn't settled: at a charge of 0, a further hole may well be held like the one before it, but this method can't show by how much. (−1/−2) isn't settled: at a charge of −1, a further hole may well be held like the one before it, but this method can't show by how much. It isn't known whether the defect can turn positive.", "Counting from the valence-band top, the study from r²SCAN+rVV10's energies, in the same gap, has (0/−1) at 0.21 eV; (−1/−2) at 0.53 eV. That study's energy at a charge of 0 isn't plain r²SCAN's, whose self-interaction tends to spread a carrier. The trapped hole's energy is taken from its orbital, as calculated in the same structure without that carrier.", "At a charge of −2, with three unpaired electrons and 92% of the atoms' spin on one Co, it has 6 Te at 2.72 to 3.03 Å, where Hf had 6 Te at 2.81 to 2.95 Å and 2 Ag at 3.40 Å (of which 2 Ag are now 3.61 Å away).", "These further numbers aren't settled. By HSE06's own states, at +1, 0, −1, −2 and −3, (−1/−2) lies 0.19 eV inside the valence band, and the metastable (0/−1) lies 0.15 eV above the valence-band top.", "No starting structure put a second hole into the first one's distortion, so a state with two may lie lower than any here, which would deepen its level or add one.", "In r²SCAN another spin lay about as low at a charge of −1. The hybrid may not have been run with that spin, so such a charge may be more stable than it seems here."]}, "run_times": {"this_property": ["Our DFT code, r²SCAN single point (12 atoms, 24 k-points): 13 s on 4 vCPUs (Intel Xeon).", "Our DFT code, r²SCAN single point (12 atoms, 120 k-points): 12 s on 16 vCPUs (Intel Xeon).", "Our DFT code, r²SCAN single point with band energies (12 atoms, 60 k-points, bands at 118 k-points): 37 s on 16 vCPUs (Intel Xeon).", "Our DFT code, r²SCAN single point with band energies, 2 runs (12 atoms): 26 s (48 k-points, bands at 4 k-points) and 41 s (60 k-points, bands at 21 k-points) on 4 vCPUs (Intel Xeon).", "Our DFT code, HSE06 single point, 2 runs (12 atoms, 48 k-points): 2.1 to 2.3 min each on 32 vCPUs (Intel Xeon).", "Our DFT code, r²SCAN DFPT permittivity and Born charges with their ground state (12 atoms, 30 k-points): 3.0 min on 16 vCPUs (AMD EPYC).", "Our DFT code, r²SCAN DFPT Γ-point phonons with their ground state (12 atoms, 30 k-points): 29 min on 16 vCPUs (Intel Xeon).", "pydefect, finite-size charge corrections, 56 runs: 2 to 5 s each on 4 vCPUs, summing to 2.3 min.", "Its runs, timed or not, include those on the perfect crystal, and the semilocal search for the defect's structures."]}}